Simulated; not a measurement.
{"formula": "CsZn2Br5", "space_group": "P2_1/m", "property": "relaxed structure and formation energy", "method": {"name": "r²SCAN+rVV10", "program": "dft"}, "notes": ["The hull is built from a list of measured and predicted phases of these elements, in the same method. Most of those were relaxed by a learned potential and then loosely by DFT, which in a few left the potential's cell as it was.", "A label such as Zn1 counts that element's sites, in the structure's order.", "The formation energy is relative to bcc Cs, hcp Zn and solid Br₂.", "Our list of phases has no other structure of this formula, so none was compared.", "The gap of a halide in r²SCAN+rVV10 is typically 25 to 35% too narrow, by our tests."], "structure": {"cell": {"a": 8.05, "b": 6.004, "c": 11.215, "beta": 109.36}, "sites": [["Cs", "2e", 0.0219, 0.25, 0.267], ["Zn", "2e", 0.3812, 0.25, 0.0487], ["Zn", "2e", 0.4623, 0.25, 0.6929], ["Br", "2e", 0.0862, 0.25, 0.9382], ["Br", "2e", 0.16, 0.25, 0.6116], ["Br", "2e", 0.5254, 0.25, 0.2673], ["Br", "2e", 0.5957, 0.25, 0.9375], ["Br", "2e", 0.6947, 0.25, 0.6175]], "relaxed_in": "r²SCAN+rVV10", "before_relaxation": {"source": "a guess, made by putting other elements into another crystal's structure, and relaxing or resizing it with learned potentials", "space_group": "P2_1/m", "cell": {"a": 8.241, "b": 6.135, "c": 11.125, "beta": 107.46}, "sites": [["Cs", "2e", 0.0139, 0.25, 0.2696], ["Zn", "2e", 0.3752, 0.25, 0.0484], ["Zn", "2e", 0.4793, 0.25, 0.697], ["Br", "2e", 0.0914, 0.25, 0.941], ["Br", "2e", 0.1871, 0.25, 0.6164], ["Br", "2e", 0.5049, 0.25, 0.2661], ["Br", "2e", 0.5911, 0.25, 0.9389], ["Br", "2e", 0.7102, 0.25, 0.6219]]}}, "values": {"formation_energy_eV_per_atom": -1.256, "energy_above_hull_meV_per_atom": 49, "cohesive_energy_eV_per_atom": 2.7, "band_gap_eV": 3.79, "gap_is_direct": true, "least_direct_gap_eV": 3.79, "density_g_per_cm3": 4.31, "volume_Å3_per_atom": 31.96, "magnetic_order": "none", "dimensions_of_bonding": 3, "is_polar": false, "nearest_neighbours_Å": {"Zn–Br": 2.29, "Cs–Br": 3.65}, "neighbours": {"Cs": "11 Br at 3.65 to 4.13 Å", "Zn1": "5 Br (3 at 2.29 to 2.44 and 2 at 3.01 Å) [distorted ZnBr₅ trigonal bipyramid]", "Zn2": "5 Br (2 at 2.29 to 2.30, 1 at 2.59 and 2 at 3.03 Å, the nearest two 138° apart) [distorted ZnBr₅ trigonal bipyramid]", "Br1 and Br2": "1 Zn at 2.29 to 2.30 Å and 3 Cs at 3.65 to 3.89 Å", "Br3": "3 Zn (1 at 2.34 and 2 at 3.03 Å) and 2 Cs at 4.00 and 4.05 Å", "Br4": "4 Zn (1 at 2.44, 1 at 2.59 and 2 at 3.01 Å, the nearest two 115° apart) and 1 Cs at 4.13 Å", "Br5": "1 Zn at 2.29 Å and 2 Cs at 3.73 Å"}, "shortest_distances_of_other_pairs_Å": {"Zn–Zn": 3.91}, "lowest_mixture_of_other_formulas": [{"formula": "ZnBr2", "space_group": "I4_1/acd", "share_of_atoms": 0.562, "formation_energy_eV_per_atom": -1.011, "structure_is_from": "the Materials Project"}, {"formula": "Cs2ZnBr4", "space_group": "Pnma", "share_of_atoms": 0.438, "formation_energy_eV_per_atom": -1.683, "structure_is_from": "the Materials Project"}], "energy_above_that_mixture_meV_per_atom": 49}, "notes_on_the_results": {"notes": ["DFT reaches this structure both by itself and after a learned potential has taken the relaxation's first steps. No distortion of lower symmetry was looked for, except any that an order of spins or orbitals brings, so the crystal may be unstable against one.", "Through its 5 Br, Zn1 shares edges with 4 Zn, and corners with 3 Zn (Zn–Br–Zn 115 to 172°). Through its 5 Br, Zn2 shares edges with 2 Zn, and corners with 3 Zn (Zn–Br–Zn 115 to 164°). That count leaves out Cs.", "No moments survive from a start with parallel spins.", "The band gap is direct, at Γ."], "on_the_method": {"known_error": "On compounds with a large volume per atom in our tests, it missed measured formation enthalpies by 0.06 eV per atom and volumes by 1.7% on average. Its competing phases and elements may have used any of our builds. Put on one zero, their energies agreed within 0.13 meV per atom in nine of ten, but about one magnetic run in fifty ended in another state."}}, "run_times": {"relaxation_and_ground_state": ["The learned potential PET-MAD, first guess at the structure, which DFT may not use (16 atoms): 15 s on 4 vCPUs (Intel Xeon).", "r²SCAN+rVV10 single point, 3 runs (16 atoms): from 11 s (24 k-points, spin-polarised) to 15 s (72 k-points) on 16 vCPUs (Intel Xeon), summing to 39 s.", "r²SCAN+rVV10 relaxation, 2 runs (16 atoms): 10 s (12 k-points, 5 steps) and 12 s (24 k-points, 6 steps) on 16 vCPUs (Intel Xeon).", "r²SCAN+rVV10 single point with band energies (16 atoms, 24 k-points, bands at 60 k-points): 21 s on 16 vCPUs (Intel Xeon).", "r²SCAN+rVV10 single point with band energies (16 atoms, 24 k-points, bands at 5 k-points): 24 s on 4 vCPUs (Intel Xeon).", "Together these used 24 vCPU-minutes."]}}